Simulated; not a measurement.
{"formula": "WS2", "space_group": "R3m", "property": "lattice thermal conductivity", "of": {"temperature_K": 600}, "method": {"name": "the phonons' Boltzmann equation with three-phonon, four-phonon and isotope scattering, and wave-like tunnelling between branches, on forces from r²SCAN+rVV10", "program": "The DFT code, phono3py 4.13 and FourPhonon 1.3, with our own scripts for the force constants", "known_error": "In our test of r²SCAN+rVV10 near 300 K on 14 crystals of layers or chains, and none of molecules, it was typically a factor of 1.4 from the measured value, and mostly too high."}, "notes": ["The conductivity is a mean over directions, for the perfect lattice as it is at 0 K, whether or not that survives to this temperature.", "The force constants were fitted to the forces in 128 randomly displaced supercells, with Born charges found by perturbation theory with r²SCAN.", "Across weak bonds the value is the least sure: in three layered crystals, other random supercells moved it by 11 to 24%, and the ratio of the best direction to the worst by up to 37%.", "The strongest bonds set the cubic forces' share, which says little of a loosely held atom.", "The carriers' medians are weighted by the heat that each mode carries, and that of the free path needn't be the product of the other two. These medians follow whichever modes still carry the heat, so more scattering can raise them.", "The carriers' speed along a direction is only its part that way, and the figures that name no direction are of the mean.", "Branches are counted from the lowest at each wavevector.", "The phonons' mesh has 4,761 wavevectors, and a listed mode's share of the heat is that of all its equivalent wavevectors together. The modes nearest Γ also stand for the longer waves that the mesh misses, so their shares, and those of the lowest frequencies, depend on the mesh.", "The grains' walls are taken to scatter every phonon.", "Wavevectors q are in the reciprocal axes of the conventional cell.", "The values leave out spin–orbit coupling.", "The remaining notes are on the crystal's structure and ground state.", "The gap in r²SCAN+rVV10 is typically 20 to 30% too narrow, by our tests.", "With spin–orbit coupling a gap in r²SCAN+rVV10 is usually too narrow, so it needn't be nearer the real one than the gap without."], "structure": {"cell": {"a": 3.172, "c": 18.713}, "sites": [["W", "3a", 0, 0, 0], ["S", "3a", 0, 0, 0.2499], ["S", "3a", 0, 0, 0.4168]], "relaxed_in": "r²SCAN+rVV10", "starting_structure": "a measured one from the Crystallography Open Database"}, "values": {"conductivity_W_per_m_K": 61, "conductivity_by_axis_W_per_m_K": {"a": 91, "b": 91, "c": 1.5}, "isotopically_pure_conductivity_W_per_m_K": 70, "conductivity_in_100_nm_grains_W_per_m_K": 24, "lattice_thermal_diffusivity_mm2_per_s": 28, "isochoric_heat_capacity_MJ_per_m3_K": 2.19, "heat_carriers": {"median_free_path_nm": 150, "median_speed_km_per_s": 2.9, "median_lifetime_ps": 31, "percent_of_heat_capacity_that_carries_half_the_heat": 5.5}, "heat_carriers_along_the_best_direction": {"median_speed_km_per_s": 2.5, "median_lifetime_ps": 31, "percent_of_heat_capacity_that_carries_half_the_heat": 3.5}, "heat_carriers_along_the_worst_direction": {"median_speed_km_per_s": 1.1, "median_lifetime_ps": 41, "percent_of_heat_capacity_that_carries_half_the_heat": 0.18}, "frequency_below_which_heat_is_carried_cm-1": {"50%": 109, "90%": 142}, "percent_of_heat_by_frequency_cm-1": {"0 to 20": 1, "20 to 40": 8, "40 to 60": 7, "60 to 80": 11, "80 to 100": 15, "100 to 120": 20, "120 to 140": 25, "140 to 160": 8, "over 160": 4}, "percent_of_heat_by_branch": {"1": 31, "2": 33, "3": 34, "4": 0, "5": 1, "6": 0, "7 to 9": 1}, "modes_that_carry_the_most_heat": [{"branch": 3, "at": "q = (1/23, 0, 0)", "equivalent_wavevectors": 6, "frequency_cm-1": 31, "speed_km_per_s": 5.7, "lifetime_ps": 71, "percent_of_heat": 1.0}, {"branch": 3, "at": "q = (0, 1/23, 1/3)", "equivalent_wavevectors": 6, "frequency_cm-1": 32, "speed_km_per_s": 5.5, "lifetime_ps": 69, "percent_of_heat": 0.9}, {"branch": 3, "at": "q = (1/23, 0, 1/3)", "equivalent_wavevectors": 6, "frequency_cm-1": 32, "speed_km_per_s": 5.5, "lifetime_ps": 55, "percent_of_heat": 0.7}, {"branch": 3, "at": "q = (1/23, 1/23, 1/3)", "equivalent_wavevectors": 12, "frequency_cm-1": 53, "speed_km_per_s": 5.4, "lifetime_ps": 35, "percent_of_heat": 0.7}, {"branch": 2, "at": "q = (1/23, 0, 0)", "equivalent_wavevectors": 6, "frequency_cm-1": 19, "speed_km_per_s": 3.5, "lifetime_ps": 98, "percent_of_heat": 0.5}, {"branch": 3, "at": "q = (2/23, 1/23, 0)", "equivalent_wavevectors": 12, "frequency_cm-1": 78, "speed_km_per_s": 5.1, "lifetime_ps": 34, "percent_of_heat": 0.5}, {"branch": 3, "at": "q = (1/23, 1/23, 2/3)", "equivalent_wavevectors": 12, "frequency_cm-1": 54, "speed_km_per_s": 5.1, "lifetime_ps": 31, "percent_of_heat": 0.5}, {"branch": 3, "at": "q = (3/23, 1/23, 0)", "equivalent_wavevectors": 12, "frequency_cm-1": 102, "speed_km_per_s": 4.5, "lifetime_ps": 42, "percent_of_heat": 0.5}], "heat_capacity_weighted_anharmonic_linewidth_percent_of_frequency": 0.34, "cubic_forces_at_classical_thermal_displacements_percent_of_harmonic": 16, "four_phonon_percent_of_heat_carrying_phonons_scattering": 12, "tunnelling_percent_of_conductivity": 0}, "ground_state": {"method": "r²SCAN+rVV10", "program": "dft", "energy_above_hull_meV_per_atom": 0, "magnetic_order": "none"}, "notes_on_the_results": {"notes": ["The conductivity would be 30% higher without four-phonon scattering, and 41% lower in the relaxation-time approximation. The rise without four-phonon scattering is more than those collisions' share suggests, partly since it rests on modes with little other scattering, which are sampled coarsely.", "Our own correction for the longest sound waves, which phono3py's mesh samples poorly, gives 2% of the conductivity.", "A separate calculation of its harmonic spectrum, by frozen waves, found no imaginary mode at its own wavevectors."]}, "run_times": {"this_property": ["Drawing of randomly displaced supercells: 1 s on 4 vCPUs (AMD EPYC).", "r²SCAN+rVV10 single point, 32 runs: from 12 s (27 atoms, 18 k-points) to 49 s (30 atoms, 18 k-points) on 16 vCPUs, summing to 10 min.", "r²SCAN+rVV10 single point, 100 runs: from 25 s (18 atoms, 18 k-points) to 1.7 min (30 atoms, 2×2×2 k-mesh) on 4 vCPUs, summing to 83 min.", "r²SCAN DFPT permittivity and Born charges with their ground state (3 atoms, 338 k-points, 2,704-point k-mesh for the field's response in a reduced basis): 98 s on 16 vCPUs (AMD EPYC).", "phono3py and FourPhonon, phonon Boltzmann transport with three-phonon scattering and randomly sampled four-phonon processes, after a fit of force constants to given forces (3 atoms, 4,761 three-phonon q-points): 2.9 min on 16 vCPUs (AMD EPYC).", "Together these used 9.4 vCPU-hours."]}}